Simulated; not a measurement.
{"series": "Guests put into the same voids of amorphous TaN", "what_changes": "the guest", "about": "These values are gathered from the members' own records, and the series may have further members that aren't given here. A pair of members is compared in the methods that have both. The methods disagree on it if two put it in opposite orders, each by more than any stated margin, and it's otherwise too close to tell if one is within that margin. Signs are counted likewise. A percentage is null where the mean size is within the margin. Agreement between methods doesn't show that they're right.", "quantities": [{"quantity": "the mean solution energy of an extra atom that was put into a void, against its element, in eV", "methods_and_checks": ["Plane-wave PAW DFT, on paths that a learned potential proposed, in cells of 100 to 120 atoms that learned potentials quenched. The other methods are single points on them, and PBEsol's and RPBE's are scaled to their own volumes. This missed its check. It rests on three loose measurements of Cu's activation energy, with a mark of 25% on average. The last probably includes the energy of solution, and our mean top over the element is 58% under it. We found no value that we could use for amorphous Ta–N, Ta–Si–N, Ti–Si–N, W–N or a carbide. In 32 scored cases in metallic glasses the same barrier was on average 53% off, and too low in all. So these single hops' barriers and rates shouldn't be taken for those of long-range diffusion. No solution energy was checked. Sites differ, so in nitrides and carbides a case's mean solution energy has a standard error of about 0.24 eV (34% of its typical size), and its mean barrier one of 0.23 eV (18%). In other hosts those are 0.16 eV (26%) and 0.18 eV (16%)."], "members": [{"member": "Li", "note": "Its record has doubts on 5 of 6 places.", "r²SCAN": -0.72, "PBEsol": -0.81, "RPBE": -0.56}, {"member": "Be", "r²SCAN": -0.37, "PBEsol": -0.63, "RPBE": -0.26}, {"member": "B", "r²SCAN": 0.53, "PBEsol": 0.27, "RPBE": 0.58}, {"member": "Na", "note": "Its record has doubts on 2 of 6 places.", "PBEsol": 0.7}, {"member": "Mg", "note": "Its record has doubts on 2 of 6 places.", "r²SCAN": 0.36, "PBEsol": 0.11, "RPBE": 0.52}, {"member": "Al", "note": "Its record has doubts on 3 of 6 places.", "r²SCAN": 0.57, "PBEsol": 0.31, "RPBE": 0.75}, {"member": "Si", "note": "In 1 of 6 places it took a host atom's site. Its record has doubts on 3 of 6 places.", "r²SCAN": 0.59, "PBEsol": 0.25, "RPBE": 0.64}, {"member": "P", "note": "Its record has doubts on 2 of 6 places.", "PBEsol": -0.12, "RPBE": 0.36}, {"member": "K", "note": "In 2 of 6 places it took a host atom's site. Its record has doubts on 4 of 6 places.", "r²SCAN": 2.19, "PBEsol": 1.92, "RPBE": 2.58}, {"member": "Ti", "r²SCAN": -1.16, "PBEsol": -1.58, "RPBE": -0.86}, {"member": "Cr"}, {"member": "Mn"}, {"member": "Fe"}, {"member": "Co"}, {"member": "Ni"}, {"member": "Cu", "PBEsol": 0.78, "RPBE": 1.17}, {"member": "Zn", "note": "Its record has doubts on 3 of 6 places.", "PBEsol": 0.86, "RPBE": 1.25}, {"member": "Ga", "note": "Its record has doubts on 3 of 6 places.", "PBEsol": 0.85, "RPBE": 1.34}, {"member": "Ge", "note": "In 2 of 6 places it took a host atom's site. Its record has doubts on 2 of 6 places.", "PBEsol": 0.94, "RPBE": 1.45}, {"member": "Y", "note": "In 1 of 6 places it took a host atom's site. Its record has doubts on 1 of 6 places.", "PBEsol": -1.47}, {"member": "Zr", "note": "In 1 of 6 places it took a host atom's site. Its record has doubts on 2 of 6 places.", "r²SCAN": -1.06, "PBEsol": -1.54, "RPBE": -0.75}, {"member": "Nb", "r²SCAN": 0.17, "PBEsol": -0.3, "RPBE": 0.36}, {"member": "Mo", "note": "Its record has doubts on 2 of 6 places.", "r²SCAN": 0.95, "PBEsol": 0.51}, {"member": "Ru", "note": "Its record has doubts on 2 of 6 places.", "PBEsol": 0.58, "RPBE": 0.95}, {"member": "Rh", "note": "Its record has doubts on 1 of 6 places.", "r²SCAN": 0.09, "PBEsol": -0.03}, {"member": "Pd", "note": "In 1 of 6 places it took a host atom's site. Its record has doubts on 2 of 6 places.", "r²SCAN": 0.27, "PBEsol": 0.07, "RPBE": 0.38}, {"member": "Ag", "note": "In 1 of 6 places it took a host atom's site. Its record has doubts on 2 of 6 places.", "r²SCAN": 1.61, "PBEsol": 1.37, "RPBE": 1.69}, {"member": "In", "note": "Its record has doubts on 2 of 6 places.", "r²SCAN": 2.0, "PBEsol": 1.64, "RPBE": 2.19}, {"member": "Sn", "note": "In 1 of 6 places it took a host atom's site. Its record has doubts on 2 of 6 places.", "PBEsol": 1.73, "RPBE": 2.1}, {"member": "Sb", "note": "In 1 of 6 places it took a host atom's site. Its record has doubts on 2 of 6 places.", "r²SCAN": 1.97, "PBEsol": 1.58, "RPBE": 2.06}, {"member": "La", "note": "Its record has doubts on 2 of 6 places.", "r²SCAN": -0.17, "PBEsol": -0.66, "RPBE": -0.02}, {"member": "Hf", "note": "In 1 of 6 places it took a host atom's site. Its record has doubts on 1 of 6 places.", "r²SCAN": -0.9, "PBEsol": -1.39, "RPBE": -0.58}, {"member": "Ta", "note": "Its record has doubts on 1 of 6 places.", "r²SCAN": 0.27, "RPBE": 0.49}, {"member": "W", "note": "Its record has doubts on 4 of 6 places.", "r²SCAN": 1.32, "PBEsol": 0.78, "RPBE": 1.35}, {"member": "Re", "note": "Its record has doubts on 3 of 6 places.", "r²SCAN": 1.47, "PBEsol": 1.11, "RPBE": 1.59}, {"member": "Ir", "note": "Its record has doubts on 2 of 6 places.", "PBEsol": 0.53, "RPBE": 0.8}, {"member": "Pt", "note": "In 1 of 6 places it took a host atom's site. Its record has doubts on 2 of 6 places.", "PBEsol": 0.01, "RPBE": 0.24}, {"member": "Au", "note": "Its record has doubts on 2 of 6 places.", "PBEsol": 0.65, "RPBE": 1.01}, {"member": "Bi", "note": "Its record has doubts on 2 of 6 places.", "r²SCAN": 2.53, "PBEsol": 2.1, "RPBE": 2.59}]}, {"quantity": "the mean barrier of the lowest single hop that was found from where it came to rest, in eV", "methods_and_checks": ["Plane-wave PAW DFT, on paths that a learned potential proposed, in cells of 100 to 120 atoms that learned potentials quenched. The other methods are single points on them, and PBEsol's and RPBE's are scaled to their own volumes. This missed its check. It rests on three loose measurements of Cu's activation energy, with a mark of 25% on average. The last probably includes the energy of solution, and our mean top over the element is 58% under it. We found no value that we could use for amorphous Ta–N, Ta–Si–N, Ti–Si–N, W–N or a carbide. In 32 scored cases in metallic glasses the same barrier was on average 53% off, and too low in all. So these single hops' barriers and rates shouldn't be taken for those of long-range diffusion. No solution energy was checked. Sites differ, so in nitrides and carbides a case's mean solution energy has a standard error of about 0.24 eV (34% of its typical size), and its mean barrier one of 0.23 eV (18%). In other hosts those are 0.16 eV (26%) and 0.18 eV (16%)."], "members": [{"member": "Li", "note": "Its record has doubts on 5 of 6 places.", "PBEsol": 1.48, "RPBE": 1.38}, {"member": "Be", "r²SCAN": 1.26, "PBEsol": 1.24, "RPBE": 1.23}, {"member": "B", "r²SCAN": 1.08, "PBEsol": 1.05}, {"member": "Na", "note": "Its record has doubts on 2 of 6 places.", "r²SCAN": 2.06, "PBEsol": 2.05, "RPBE": 1.93}, {"member": "Mg", "note": "Its record has doubts on 2 of 6 places.", "r²SCAN": 1.69, "PBEsol": 1.68, "RPBE": 1.52}, {"member": "Al", "note": "Its record has doubts on 3 of 6 places.", "r²SCAN": 1.31, "PBEsol": 1.25, "RPBE": 1.16}, {"member": "Si", "note": "In 1 of 6 places it took a host atom's site. Its record has doubts on 3 of 6 places.", "r²SCAN": 1.97, "PBEsol": 1.88, "RPBE": 1.85}, {"member": "P", "note": "Its record has doubts on 2 of 6 places.", "r²SCAN": 1.72, "PBEsol": 1.86, "RPBE": 1.54}, {"member": "K", "note": "5 of 6 places gave a value. In 2 of 6 places it took a host atom's site. Its record has doubts on 4 of 6 places.", "r²SCAN": 2.72, "PBEsol": 2.78, "RPBE": 2.43}, {"member": "Ti", "r²SCAN": 1.78, "PBEsol": 1.74, "RPBE": 1.6}, {"member": "Cr"}, {"member": "Mn"}, {"member": "Fe"}, {"member": "Co"}, {"member": "Ni"}, {"member": "Cu", "r²SCAN": 1.7, "PBEsol": 1.71, "RPBE": 1.5}, {"member": "Zn", "note": "Its record has doubts on 3 of 6 places.", "r²SCAN": 1.89, "PBEsol": 1.8, "RPBE": 1.72}, {"member": "Ga", "note": "Its record has doubts on 3 of 6 places.", "r²SCAN": 1.67, "PBEsol": 1.59, "RPBE": 1.47}, {"member": "Ge", "note": "In 2 of 6 places it took a host atom's site. Its record has doubts on 2 of 6 places.", "r²SCAN": 2.68, "PBEsol": 2.67, "RPBE": 2.46}, {"member": "Y", "note": "In 1 of 6 places it took a host atom's site. Its record has doubts on 1 of 6 places.", "r²SCAN": 2.76, "PBEsol": 2.73, "RPBE": 2.44}, {"member": "Zr", "note": "In 1 of 6 places it took a host atom's site. Its record has doubts on 2 of 6 places.", "r²SCAN": 2.1, "PBEsol": 2.09, "RPBE": 1.83}, {"member": "Nb", "r²SCAN": 1.51, "PBEsol": 1.56, "RPBE": 1.39}, {"member": "Mo", "note": "Its record has doubts on 2 of 6 places.", "r²SCAN": 1.87, "PBEsol": 1.92, "RPBE": 1.72}, {"member": "Ru", "note": "Its record has doubts on 2 of 6 places.", "r²SCAN": 1.61, "PBEsol": 1.69, "RPBE": 1.45}, {"member": "Rh", "note": "Its record has doubts on 1 of 6 places.", "r²SCAN": 1.9, "PBEsol": 1.78, "RPBE": 1.75}, {"member": "Pd", "note": "In 1 of 6 places it took a host atom's site. Its record has doubts on 2 of 6 places.", "r²SCAN": 2.2, "PBEsol": 2.19, "RPBE": 2.03}, {"member": "Ag", "note": "In 1 of 6 places it took a host atom's site. Its record has doubts on 2 of 6 places.", "r²SCAN": 3.24, "PBEsol": 3.14, "RPBE": 2.93}, {"member": "In", "note": "5 of 6 places gave a value. Its record has doubts on 2 of 6 places.", "r²SCAN": 3.36, "PBEsol": 3.51, "RPBE": 3.06}, {"member": "Sn", "note": "In 1 of 6 places it took a host atom's site. Its record has doubts on 2 of 6 places.", "r²SCAN": 2.54, "PBEsol": 2.51, "RPBE": 2.3}, {"member": "Sb", "note": "In 1 of 6 places it took a host atom's site. Its record has doubts on 2 of 6 places.", "r²SCAN": 3.24, "PBEsol": 3.31, "RPBE": 2.91}, {"member": "La", "note": "Its record has doubts on 2 of 6 places.", "r²SCAN": 1.98, "PBEsol": 2.06, "RPBE": 1.81}, {"member": "Hf", "note": "In 1 of 6 places it took a host atom's site. Its record has doubts on 1 of 6 places.", "r²SCAN": 2.27, "PBEsol": 2.26, "RPBE": 1.98}, {"member": "Ta", "note": "Its record has doubts on 1 of 6 places.", "r²SCAN": 1.6, "PBEsol": 1.6, "RPBE": 1.43}, {"member": "W", "note": "Its record has doubts on 4 of 6 places.", "r²SCAN": 1.94, "PBEsol": 1.91, "RPBE": 1.83}, {"member": "Re", "note": "Its record has doubts on 3 of 6 places.", "r²SCAN": 2.05, "PBEsol": 2.0, "RPBE": 1.84}, {"member": "Ir", "note": "Its record has doubts on 2 of 6 places.", "r²SCAN": 1.82, "PBEsol": 1.8, "RPBE": 1.63}, {"member": "Pt", "note": "In 1 of 6 places it took a host atom's site. Its record has doubts on 2 of 6 places.", "r²SCAN": 2.2, "PBEsol": 2.28, "RPBE": 2.04}, {"member": "Au", "note": "Its record has doubts on 2 of 6 places.", "r²SCAN": 3.05, "PBEsol": 3.14, "RPBE": 2.84}, {"member": "Bi", "note": "Its record has doubts on 2 of 6 places.", "r²SCAN": 3.1, "PBEsol": 3.02, "RPBE": 2.77}]}, {"quantity": "the mean energy at that hop's top, against the guest's element, in eV", "methods_and_checks": ["Plane-wave PAW DFT, on paths that a learned potential proposed, in cells of 100 to 120 atoms that learned potentials quenched. The other methods are single points on them, and PBEsol's and RPBE's are scaled to their own volumes. This missed its check. It rests on three loose measurements of Cu's activation energy, with a mark of 25% on average. The last probably includes the energy of solution, and our mean top over the element is 58% under it. We found no value that we could use for amorphous Ta–N, Ta–Si–N, Ti–Si–N, W–N or a carbide. In 32 scored cases in metallic glasses the same barrier was on average 53% off, and too low in all. So these single hops' barriers and rates shouldn't be taken for those of long-range diffusion. No solution energy was checked. Sites differ, so in nitrides and carbides a case's mean solution energy has a standard error of about 0.24 eV (34% of its typical size), and its mean barrier one of 0.23 eV (18%). In other hosts those are 0.16 eV (26%) and 0.18 eV (16%)."], "members": [{"member": "Li", "note": "Its record has doubts on 5 of 6 places.", "PBEsol": 0.67, "RPBE": 0.81}, {"member": "Be", "r²SCAN": 0.88, "PBEsol": 0.61, "RPBE": 0.98}, {"member": "B", "r²SCAN": 1.61, "PBEsol": 1.33, "RPBE": 1.57}, {"member": "Na", "note": "Its record has doubts on 2 of 6 places.", "r²SCAN": 2.77, "PBEsol": 2.76, "RPBE": 2.92}, {"member": "Mg", "note": "Its record has doubts on 2 of 6 places.", "r²SCAN": 2.05, "PBEsol": 1.79, "RPBE": 2.04}, {"member": "Al", "note": "Its record has doubts on 3 of 6 places.", "r²SCAN": 1.89, "PBEsol": 1.56, "RPBE": 1.91}, {"member": "Si", "note": "In 1 of 6 places it took a host atom's site. Its record has doubts on 3 of 6 places.", "r²SCAN": 2.56, "PBEsol": 2.13, "RPBE": 2.5}, {"member": "P", "note": "Its record has doubts on 2 of 6 places.", "r²SCAN": 1.93, "PBEsol": 1.74, "RPBE": 1.9}, {"member": "K", "note": "5 of 6 places gave a value. In 2 of 6 places it took a host atom's site. Its record has doubts on 4 of 6 places.", "r²SCAN": 5.14, "PBEsol": 4.91, "RPBE": 5.25}, {"member": "Ti", "r²SCAN": 0.62, "PBEsol": 0.16, "RPBE": 0.74}, {"member": "Cr"}, {"member": "Mn"}, {"member": "Fe"}, {"member": "Co"}, {"member": "Ni"}, {"member": "Cu", "r²SCAN": 2.78, "PBEsol": 2.49, "RPBE": 2.66}, {"member": "Zn", "note": "Its record has doubts on 3 of 6 places.", "r²SCAN": 3.01, "PBEsol": 2.66, "RPBE": 2.97}, {"member": "Ga", "note": "Its record has doubts on 3 of 6 places.", "r²SCAN": 2.86, "PBEsol": 2.45, "RPBE": 2.82}, {"member": "Ge", "note": "In 2 of 6 places it took a host atom's site. Its record has doubts on 2 of 6 places.", "r²SCAN": 4.11, "PBEsol": 3.6, "RPBE": 3.91}, {"member": "Y", "note": "In 1 of 6 places it took a host atom's site. Its record has doubts on 1 of 6 places.", "r²SCAN": 1.77, "PBEsol": 1.26, "RPBE": 1.76}, {"member": "Zr", "note": "In 1 of 6 places it took a host atom's site. Its record has doubts on 2 of 6 places.", "PBEsol": 0.54, "RPBE": 1.08}, {"member": "Nb", "r²SCAN": 1.67, "PBEsol": 1.26, "RPBE": 1.75}, {"member": "Mo", "note": "Its record has doubts on 2 of 6 places.", "r²SCAN": 2.82, "PBEsol": 2.43, "RPBE": 2.71}, {"member": "Ru", "note": "Its record has doubts on 2 of 6 places.", "r²SCAN": 2.45, "PBEsol": 2.27, "RPBE": 2.4}, {"member": "Rh", "note": "Its record has doubts on 1 of 6 places.", "r²SCAN": 1.99, "PBEsol": 1.75, "RPBE": 1.96}, {"member": "Pd", "note": "In 1 of 6 places it took a host atom's site. Its record has doubts on 2 of 6 places.", "r²SCAN": 2.46, "PBEsol": 2.26, "RPBE": 2.41}, {"member": "Ag", "note": "In 1 of 6 places it took a host atom's site. Its record has doubts on 2 of 6 places.", "r²SCAN": 4.85, "PBEsol": 4.51, "RPBE": 4.62}, {"member": "In", "note": "5 of 6 places gave a value. Its record has doubts on 2 of 6 places.", "r²SCAN": 5.32, "PBEsol": 5.12, "RPBE": 5.27}, {"member": "Sn", "note": "In 1 of 6 places it took a host atom's site. Its record has doubts on 2 of 6 places.", "r²SCAN": 4.56, "PBEsol": 4.25, "RPBE": 4.41}, {"member": "Sb", "note": "In 1 of 6 places it took a host atom's site. Its record has doubts on 2 of 6 places.", "r²SCAN": 5.21, "PBEsol": 4.89, "RPBE": 4.97}, {"member": "La", "note": "Its record has doubts on 2 of 6 places.", "r²SCAN": 1.81, "PBEsol": 1.4, "RPBE": 1.79}, {"member": "Hf", "note": "In 1 of 6 places it took a host atom's site. Its record has doubts on 1 of 6 places.", "r²SCAN": 1.37, "PBEsol": 0.87, "RPBE": 1.4}, {"member": "Ta", "note": "Its record has doubts on 1 of 6 places.", "r²SCAN": 1.88, "PBEsol": 1.39, "RPBE": 1.92}, {"member": "W", "note": "Its record has doubts on 4 of 6 places.", "r²SCAN": 3.25, "PBEsol": 2.7, "RPBE": 3.18}, {"member": "Re", "note": "Its record has doubts on 3 of 6 places.", "r²SCAN": 3.52, "PBEsol": 3.1, "RPBE": 3.43}, {"member": "Ir", "note": "Its record has doubts on 2 of 6 places.", "r²SCAN": 2.49, "PBEsol": 2.33, "RPBE": 2.43}, {"member": "Pt", "note": "In 1 of 6 places it took a host atom's site. Its record has doubts on 2 of 6 places.", "r²SCAN": 2.35, "PBEsol": 2.29, "RPBE": 2.28}, {"member": "Au", "note": "Its record has doubts on 2 of 6 places.", "r²SCAN": 4.05, "PBEsol": 3.79, "RPBE": 3.86}, {"member": "Bi", "note": "Its record has doubts on 2 of 6 places.", "r²SCAN": 5.63, "PBEsol": 5.12, "RPBE": 5.36}]}]}